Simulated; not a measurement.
{"formula": "HfCuZn4", "space_group": "P4/mmm", "property": "orbital make-up of the electronic states", "method": {"name": "r²SCAN, with Löwdin's projections of the states", "program": "our DFT code", "known_error": "In our tests on 61 crystals, our DFT code and VASP agreed within 0.05 eV on a centre and 1 point on a share nine times in ten, but another choice of orbitals often changes a share by 10 to 60% of itself, and typically moves a centre by 0.1 eV, or by 0.3 for an early metal's d and 0.7 for a metal's p."}, "notes": ["Our DFT code projects the states on free atoms' orbitals, made orthogonal by Löwdin's method, and our own script averages over energy, so counts and shares are approximate.", "A shell's centre is the mean energy of the middle 80% of its filled states, over all its element's atoms, and its marks are the means around their 10% and 90% points. Its count includes its share of the bonds, so a formally empty shell has one too.", "In our tests against measurement (in arXiv:1505.05245 and arXiv:2007.11150), r²SCAN put the d states of Zn and Cd 1.6 to 3.2 eV too high.", "Energies are from the Fermi level, and states are counted down to −12 eV, or −17 for Hf 5d and Zn 3d. A shell may have gaps between its marks, so its centre is a mean and needn't be a level. Weight in a distant band can pull a mark far out, and the centre too.", "Densities of states are of both spins, and are converged to about 5%, except beside narrow peaks and in dips. Those at the Fermi level are averaged over about 0.1 eV, so beside a steep edge they take in its tail.", "These states are calculated without spin–orbit coupling, which would split Hf 5d."], "caution": "Some of these results are doubtful; see the notes after them.", "values": {"filled_shells": {"Hf 5d": {"electrons_per_atom": 3.7, "centre_eV": -1.88, "lower_mark_eV": -5.4, "upper_mark_eV": -0.3}, "Cu 3d": {"electrons_per_atom": 9.8, "centre_eV": -3.41, "lower_mark_eV": -4.5, "upper_mark_eV": -2.6}, "Zn 3d": {"electrons_per_atom": 10.0, "centre_eV": -7.7, "lower_mark_eV": -8.3, "upper_mark_eV": -7.2}}, "states_at_the_fermi_level_per_eV_per_atom": 0.34, "mean_states_per_eV_per_atom_in_ranges_from_the_fermi_level": {"−1.5 to 0 eV": 0.42, "−0.3 to 0 eV": 0.4, "0 to 0.3 eV": 0.31, "0 to 1.5 eV": 0.25}, "shares_at_the_fermi_level_percent": {"Hf 5d": 51, "Cu 3d": 3, "Zn 3d": 2, "the rest": 45}, "states_at_the_fermi_level_per_eV_per_atom_of_its_element": {"Hf 5d": 1.05, "Cu 3d": 0.056, "Zn 3d": 0.01}}, "structure": {"cell": {"a": 2.984, "c": 9.865}, "sites": [["Hf", "1a", 0, 0, 0], ["Cu", "1d", 0.5, 0.5, 0.5], ["Zn", "2g", 0, 0, 0.3563], ["Zn", "2h", 0.5, 0.5, 0.1991]], "relaxed_in": "r²SCAN", "starting_structure": "a calculated one from the Alexandria database"}, "ground_state": {"method": "r²SCAN", "program": "our DFT code", "energy_above_hull_meV_per_atom": 78, "magnetic_order": "none"}, "notes_on_the_results": {"notes": ["Within 1.5 eV of the Fermi level the density of states, per eV and atom and averaged over about 0.1 eV, is highest (0.49) at −0.50 eV. Within 1.5 eV of the Fermi level it is lowest (0.19) at +0.95 eV.", "The rest of the states lies in shells that aren't named, such as most elements' outer s, or in no orbital, as between the atoms. At the Fermi level it is so large that the named shells are a poor description. Most metals' empty p shells aren't projected on, so their neighbours' counts and shares take in part of that weight."]}, "run_times": {"this_property": ["Our DFT code, r²SCAN single point with density of states (6 atoms, 576 k-points, 3,388-point k-mesh for the density of states): 35 s on 4 vCPUs (AMD EPYC)."]}}